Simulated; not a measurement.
{"material": "amorphous Al₀.₉Si₀.₁O₀.₉₄N₀.₄ on 4H-SiC", "family": "amorphous insulators on GaN and silicon carbide", "design": {"channel": "4H-SiC", "host": "Al", "guest": "Si", "share": 0.1, "nitrogen": 0.3}, "what": "one periodic stack of amorphous Al₀.₉Si₀.₁O₀.₉₄N₀.₄ and 4H-SiC(0001), with two interfaces", "formula": "Al46C120H24N24O55Si125", "method": "Quenched from the melt with the learned potential PET-MAD, and partly relaxed in r²SCAN with the channel's inner planes held. The barriers use this stack's line-up, HSE06 edges for the channel, and dielectric-dependent PBE0 edges for the vibrating glass. The channel is two mirrored halves, whose backs are capped with hydrogen and face each other across a gap.", "check_against_measurements": {"summary": "Barriers for holes were compared with 18 photoemission values from three groups, mostly of simple oxides on GaN. A change of insulator within one group's values was 0.63 eV off, against 1.03 eV for predicting no change, but among the metal oxides alone it was hardly better than predicting no change. Barriers for electrons failed the same check (1.6 eV off, no better than no change), and oxynitrides, the interface's own dipole and the other properties are unchecked.", "properties": {"barrier for holes": {"bar": "missed, with an error in a change of 0.63 eV, where 0.5 was allowed and predicting no change gives 1.03", "least_change_taken_as_resolved": "0.65 eV"}}, "failed": {"barrier for electrons": "an error in a change of 1.63 eV, against a bar of 0.50 and 1.60 for predicting no change"}}, "known_limit": "Against 12 measured cases on GaN and SiC, ten of this method's conduction edges were within about 0.8 eV, as often high as low. MgO's was about 3 eV too low, and that of an oxide of Al and Ti 1.5 eV too high. So a change in the barrier for electrons between insulators was no better than predicting none.", "caveats": ["By our own rule, a cell is partly crystallised if its cations' strongest Bragg peak is over half a perfect crystal's. Glassy ones have 0.15 to 0.4 of it, and some lie between.", "The hybrid's gaps of these glasses can miss those of real films by about 2 eV either way. Silica's is 9.9 eV against a measured 8.9 (Afanas'ev and Stesmans, 2000), and MgO's barriers on GaN are 2.3 eV for holes and 0.1 for electrons, against a measured 1.2 and 2.8 (Supardan and colleagues, 2019)."], "against_photoemission": "This very pair wasn't compared. In the check's Al₂O₃ on 4H-SiC, the insulator's conduction edge over the channel's valence edge is 0.82 eV below one group's measured value, and the barrier for holes is 0.71 eV above one group's measured value. Nitrogen moves the valence edge, and this design may miss by another amount.", "quench_ps": 13.8, "partly_crystallised": false, "strongest_bragg_peak_of_the_cations": 0.222, "barriers_ev": {"electrons": 0.569, "holes": 1.907}, "r2scan_gap_at_one_k_point_ev": 2.868, "largest_force_left_ev_angstrom": 0.086, "structure_from_learned_potential": {"lattice_angstrom": [[9.228, 5.328, 0.0], [-9.228, 5.328, 0.0], [0.0, 0.0, 44.724]], "sites_fractional": [["Si", 0.0002, 0.5037, 0.6122], ["Si", 0.1614, 0.8328, 0.6132], ["Si", 0.0016, 0.003, 0.6099], ["Si", 0.1635, 0.3372, 0.6125], ["Si", 0.335, 0.6723, 0.614], ["Si", 0.3326, 0.1723, 0.6118], ["Si", 0.5003, 0.5054, 0.6164], ["Si", 0.6716, 0.8391, 0.6132], ["Si", 0.4956, 0.0027, 0.6129], ["Si", 0.6648, 0.3348, 0.6134], ["Si", 0.8356, 0.6761, 0.6161], ["Si", 0.8324, 0.1704, 0.6095], ["C", 0.1683, 0.668, 0.5987], ["C", 0.3301, 0.0026, 0.5992], ["C", 0.167, 0.1715, 0.598], ["C", 0.335, 0.505, 0.6001], ["C", 0.5022, 0.8374, 0.5996], ["C", 0.4995, 0.3398, 0.599], ["C", 0.6669, 0.6696, 0.6009], ["C", 0.8333, 0.0033, 0.5975], ["C", 0.6638, 0.1675, 0.598], ["C", 0.8335, 0.5066, 0.6005], ["C", 0.9977, 0.8341, 0.5979], ["C", 0.9984, 0.3374, 0.5978], ["Si", 0.1672, 0.6666, 0.5566], ["Si", 0.3328, 0.0005, 0.5567], ["Si", 0.1673, 0.1677, 0.5561], ["Si", 0.3343, 0.5011, 0.5573], ["Si", 0.5005, 0.8339, 0.5568], ["Si", 0.4999, 0.3353, 0.5569], ["Si", 0.6665, 0.6664, 0.5575], ["Si", 0.8325, 0.9997, 0.5557], ["Si", 0.6655, 0.1666, 0.5562], ["Si", 0.8333, 0.5021, 0.5573], ["Si", 0.9992, 0.8324, 0.5563], ["Si", 0.0, 0.3345, 0.5559], ["C", 0.1667, 0.5, 0.5425], ["C", 0.3333, 0.8333, 0.5425], ["C", 0.1667, 1.0, 0.5425], ["C", 0.3333, 0.3333, 0.5425], ["C", 0.5, 0.6667, 0.5425], ["C", 0.5, 0.1667, 0.5425], ["C", 0.6667, 0.5, 0.5425], ["C", 0.8333, 0.8333, 0.5425], ["C", 0.6667, 1.0, 0.5425], ["C", 0.8333, 0.3333, 0.5425], ["C", 0.0, 0.6667, 0.5425], ["C", 0.0, 0.1667, 0.5425], ["Si", 0.1667, 0.5, 0.5001], ["Si", 0.3333, 0.8333, 0.5001], ["Si", 0.1667, 1.0, 0.5001], ["Si", 0.3333, 0.3333, 0.5001], ["Si", 0.5, 0.6667, 0.5001], ["Si", 0.5, 0.1667, 0.5001], ["Si", 0.6667, 0.5, 0.5001], ["Si", 0.8333, 0.8333, 0.5001], ["Si", 0.6667, 1.0, 0.5001], ["Si", 0.8333, 0.3333, 0.5001], ["Si", 0.0, 0.6667, 0.5001], ["Si", 0.0, 0.1667, 0.5001], ["C", 0.1667, 0.6667, 0.486], ["C", 0.3333, 0.0, 0.486], ["C", 0.1667, 0.1667, 0.486], ["C", 0.3333, 0.5, 0.486], ["C", 0.5, 0.8333, 0.486], ["C", 0.5, 0.3333, 0.486], ["C", 0.6667, 0.6667, 0.486], ["C", 0.8333, 0.0, 0.486], ["C", 0.6667, 0.1667, 0.486], ["C", 0.8333, 0.5, 0.486], ["C", 0.0, 0.8333, 0.486], ["C", 0.0, 0.3333, 0.486], ["Si", 0.1667, 0.6667, 0.4438], ["Si", 0.3333, 0.0, 0.4438], ["Si", 0.1667, 0.1667, 0.4438], ["Si", 0.3333, 0.5, 0.4438], ["Si", 0.5, 0.8333, 0.4438], ["Si", 0.5, 0.3333, 0.4438], ["Si", 0.6667, 0.6667, 0.4438], ["Si", 0.8333, 0.0, 0.4438], ["Si", 0.6667, 0.1667, 0.4438], ["Si", 0.8333, 0.5, 0.4438], ["Si", 0.0, 0.8333, 0.4438], ["Si", 0.0, 0.3333, 0.4438], ["C", 1.0, 0.5, 0.4299], ["C", 0.1667, 0.8333, 0.4299], ["C", 0.0, 0.0, 0.4299], ["C", 0.1667, 0.3333, 0.4299], ["C", 0.3333, 0.6667, 0.4299], ["C", 0.3333, 0.1667, 0.4299], ["C", 0.5, 0.5, 0.4299], ["C", 0.6667, 0.8333, 0.4299], ["C", 0.5, 1.0, 0.4299], ["C", 0.6667, 0.3333, 0.4299], ["C", 0.8333, 0.6667, 0.4299], ["C", 0.8333, 0.1667, 0.4299], ["Si", 1.0, 0.5, 0.3875], ["Si", 0.1667, 0.8333, 0.3875], ["Si", 0.0, 0.0, 0.3875], ["Si", 0.1667, 0.3333, 0.3875], ["Si", 0.3333, 0.6667, 0.3875], ["Si", 0.3333, 0.1667, 0.3875], ["Si", 0.5, 0.5, 0.3875], ["Si", 0.6667, 0.8333, 0.3875], ["Si", 0.5, 1.0, 0.3875], ["Si", 0.6667, 0.3333, 0.3875], ["Si", 0.8333, 0.6667, 0.3875], ["Si", 0.8333, 0.1667, 0.3875], ["C", 0.1667, 0.6667, 0.3734], ["C", 0.3333, 0.0, 0.3734], ["C", 0.1667, 0.1667, 0.3734], ["C", 0.3333, 0.5, 0.3734], ["C", 0.5, 0.8333, 0.3734], ["C", 0.5, 0.3333, 0.3734], ["C", 0.6667, 0.6667, 0.3734], ["C", 0.8333, 0.0, 0.3734], ["C", 0.6667, 0.1667, 0.3734], ["C", 0.8333, 0.5, 0.3734], ["C", 0.0, 0.8333, 0.3734], ["C", 0.0, 0.3333, 0.3734], ["H", 0.1667, 0.6667, 0.3495], ["H", 0.3333, 0.0, 0.3495], ["H", 0.1667, 0.1667, 0.3495], ["H", 0.3333, 0.5, 0.3495], ["H", 0.5, 0.8333, 0.3495], ["H", 0.5, 0.3333, 0.3495], ["H", 0.6667, 0.6667, 0.3495], ["H", 0.8333, 0.0, 0.3495], ["H", 0.6667, 0.1667, 0.3495], ["H", 0.8333, 0.5, 0.3495], ["H", 0.0, 0.8333, 0.3495], ["H", 0.0, 0.3333, 0.3495], ["Si", 0.0001, 0.5046, 0.0004], ["Si", 0.1751, 0.8422, 0.0001], ["Si", 0.0028, 0.0049, 0.9999], ["Si", 0.1628, 0.3337, 0.0008], ["Si", 0.3292, 0.6633, 0.9995], ["Si", 0.3342, 0.1762, 0.9993], ["Si", 0.5062, 0.5056, 0.9986], ["Si", 0.6674, 0.8323, 0.0002], ["Si", 0.5017, 0.9982, 0.9998], ["Si", 0.6619, 0.3288, 0.9988], ["Si", 0.8359, 0.6679, 1.0], ["Si", 0.8334, 0.1667, 0.0004], ["C", 0.1676, 0.6701, 0.0145], ["C", 0.3388, 0.008, 0.0139], ["C", 0.1661, 0.1696, 0.0146], ["C", 0.3335, 0.4998, 0.0131], ["C", 0.499, 0.8298, 0.0135], ["C", 0.5015, 0.3377, 0.014], ["C", 0.6711, 0.6699, 0.0139], ["C", 0.8337, 0.9999, 0.014], ["C", 0.6674, 0.1656, 0.0141], ["C", 0.8309, 0.4992, 0.0131], ["C", 0.0027, 0.8364, 0.0132], ["C", 0.9978, 0.3357, 0.014], ["Si", 0.1671, 0.6675, 0.0564], ["Si", 0.3346, 0.0018, 0.056], ["Si", 0.167, 0.1672, 0.0565], ["Si", 0.3335, 0.4999, 0.0559], ["Si", 0.4995, 0.8325, 0.0561], ["Si", 0.5001, 0.3339, 0.0559], ["Si", 0.6675, 0.667, 0.0563], ["Si", 0.8333, 0.9998, 0.0564], ["Si", 0.6665, 0.1665, 0.0562], ["Si", 0.8325, 0.4996, 0.056], ["Si", 0.0005, 0.8339, 0.056], ["Si", 0.9994, 0.3338, 0.0564], ["C", 0.1667, 0.5, 0.0703], ["C", 0.3333, 0.8333, 0.0703], ["C", 0.1667, 1.0, 0.0703], ["C", 0.3333, 0.3333, 0.0703], ["C", 0.5, 0.6667, 0.0703], ["C", 0.5, 0.1667, 0.0703], ["C", 0.6667, 0.5, 0.0703], ["C", 0.8333, 0.8333, 0.0703], ["C", 0.6667, 1.0, 0.0703], ["C", 0.8333, 0.3333, 0.0703], ["C", 0.0, 0.6667, 0.0703], ["C", 0.0, 0.1667, 0.0703], ["Si", 0.1667, 0.5, 0.1126], ["Si", 0.3333, 0.8333, 0.1126], ["Si", 0.1667, 1.0, 0.1126], ["Si", 0.3333, 0.3333, 0.1126], ["Si", 0.5, 0.6667, 0.1126], ["Si", 0.5, 0.1667, 0.1126], ["Si", 0.6667, 0.5, 0.1126], ["Si", 0.8333, 0.8333, 0.1126], ["Si", 0.6667, 1.0, 0.1126], ["Si", 0.8333, 0.3333, 0.1126], ["Si", 0.0, 0.6667, 0.1126], ["Si", 0.0, 0.1667, 0.1126], ["C", 0.1667, 0.6667, 0.1267], ["C", 0.3333, 0.0, 0.1267], ["C", 0.1667, 0.1667, 0.1267], ["C", 0.3333, 0.5, 0.1267], ["C", 0.5, 0.8333, 0.1267], ["C", 0.5, 0.3333, 0.1267], ["C", 0.6667, 0.6667, 0.1267], ["C", 0.8333, 0.0, 0.1267], ["C", 0.6667, 0.1667, 0.1267], ["C", 0.8333, 0.5, 0.1267], ["C", 0.0, 0.8333, 0.1267], ["C", 0.0, 0.3333, 0.1267], ["Si", 0.1667, 0.6667, 0.1689], ["Si", 0.3333, 0.0, 0.1689], ["Si", 0.1667, 0.1667, 0.1689], ["Si", 0.3333, 0.5, 0.1689], ["Si", 0.5, 0.8333, 0.1689], ["Si", 0.5, 0.3333, 0.1689], ["Si", 0.6667, 0.6667, 0.1689], ["Si", 0.8333, 0.0, 0.1689], ["Si", 0.6667, 0.1667, 0.1689], ["Si", 0.8333, 0.5, 0.1689], ["Si", 0.0, 0.8333, 0.1689], ["Si", 0.0, 0.3333, 0.1689], ["C", 1.0, 0.5, 0.1828], ["C", 0.1667, 0.8333, 0.1828], ["C", 0.0, 0.0, 0.1828], ["C", 0.1667, 0.3333, 0.1828], ["C", 0.3333, 0.6667, 0.1828], ["C", 0.3333, 0.1667, 0.1828], ["C", 0.5, 0.5, 0.1828], ["C", 0.6667, 0.8333, 0.1828], ["C", 0.5, 1.0, 0.1828], ["C", 0.6667, 0.3333, 0.1828], ["C", 0.8333, 0.6667, 0.1828], ["C", 0.8333, 0.1667, 0.1828], ["Si", 1.0, 0.5, 0.2252], ["Si", 0.1667, 0.8333, 0.2252], ["Si", 0.0, 0.0, 0.2252], ["Si", 0.1667, 0.3333, 0.2252], ["Si", 0.3333, 0.6667, 0.2252], ["Si", 0.3333, 0.1667, 0.2252], ["Si", 0.5, 0.5, 0.2252], ["Si", 0.6667, 0.8333, 0.2252], ["Si", 0.5, 1.0, 0.2252], ["Si", 0.6667, 0.3333, 0.2252], ["Si", 0.8333, 0.6667, 0.2252], ["Si", 0.8333, 0.1667, 0.2252], ["C", 0.1667, 0.6667, 0.2393], ["C", 0.3333, 0.0, 0.2393], ["C", 0.1667, 0.1667, 0.2393], ["C", 0.3333, 0.5, 0.2393], ["C", 0.5, 0.8333, 0.2393], ["C", 0.5, 0.3333, 0.2393], ["C", 0.6667, 0.6667, 0.2393], ["C", 0.8333, 0.0, 0.2393], ["C", 0.6667, 0.1667, 0.2393], ["C", 0.8333, 0.5, 0.2393], ["C", 0.0, 0.8333, 0.2393], ["C", 0.0, 0.3333, 0.2393], ["H", 0.1667, 0.6667, 0.2632], ["H", 0.3333, 0.0, 0.2632], ["H", 0.1667, 0.1667, 0.2632], ["H", 0.3333, 0.5, 0.2632], ["H", 0.5, 0.8333, 0.2632], ["H", 0.5, 0.3333, 0.2632], ["H", 0.6667, 0.6667, 0.2632], ["H", 0.8333, 0.0, 0.2632], ["H", 0.6667, 0.1667, 0.2632], ["H", 0.8333, 0.5, 0.2632], ["H", 0.0, 0.8333, 0.2632], ["H", 0.0, 0.3333, 0.2632], ["O", 0.8451, 0.5128, 0.6955], ["Al", 0.6176, 0.3394, 0.8148], ["O", 0.0546, 0.6864, 0.7999], ["N", 0.6454, 0.1792, 0.8064], ["Al", 0.9289, 0.785, 0.8863], ["N", 0.9193, 0.1382, 0.8077], ["O", 0.0079, 0.1345, 0.7488], ["O", 0.725, 0.502, 0.7897], ["O", 0.9913, 0.9947, 0.6459], ["O", 0.1927, 0.8562, 0.7497], ["O", 0.3943, 0.833, 0.9062], ["Al", 0.7896, 0.4382, 0.87], ["O", 0.0079, 0.5215, 0.9637], ["Al", 0.9318, 0.9742, 0.8263], ["Al", 0.4743, 0.006, 0.82], ["O", 0.4587, 0.3916, 0.901], ["Al", 0.3172, 0.4499, 0.8286], ["Al", 0.3031, 0.84, 0.672], ["N", 0.9892, 0.3215, 0.9141], ["O", 0.4851, 0.5906, 0.8467], ["O", 0.9422, 0.296, 0.7037], ["Al", 0.6571, 0.1396, 0.7661], ["Al", 0.6698, 0.0211, 0.6626], ["Al", 0.1167, 0.1032, 0.7214], ["O", 0.6915, 0.3331, 0.9018], ["O", 0.6425, 0.8937, 0.8623], ["Al", 0.5071, 0.6955, 0.671], ["N", 0.3989, 0.0886, 0.9099], ["Al", 0.866, 0.0974, 0.7194], ["O", 0.7722, 0.319, 0.7522], ["O", 0.2732, 0.4424, 0.9174], ["O", 0.9965, 0.4912, 0.6501], ["O", 0.1792, 0.4014, 0.7612], ["N", 0.3323, 0.187, 0.9604], ["Al", 0.3727, 0.3822, 0.941], ["Al", 0.1611, 0.0161, 0.9403], ["N", 0.4923, 0.0023, 0.6523], ["O", 0.9161, 0.9188, 0.8641], ["N", 0.4912, 0.5105, 0.6577], ["Al", 0.0826, 0.2439, 0.7832], ["O", 0.6944, 0.0586, 0.7003], ["Al", 0.2832, 0.1532, 0.7913], ["O", 0.6724, 0.8307, 0.9621], ["N", 0.6504, 0.3204, 0.6503], ["N", 0.0502, 0.9806, 0.7946], ["O", 0.9353, 0.417, 0.8062], ["Al", 0.0501, 0.3864, 0.8747], ["O", 0.8336, 0.1718, 0.6474], ["O", 0.6409, 0.2995, 0.9631], ["O", 0.4685, 0.3041, 0.7926], ["Al", 0.1388, 0.4778, 0.938], ["O", 0.3081, 0.656, 0.9622], ["O", 0.1461, 0.3323, 0.9639], ["Al", 0.5798, 0.7899, 0.8297], ["Al", 0.254, 0.2956, 0.8895], ["N", 0.7243, 0.004, 0.7516], ["Al", 0.4093, 0.3069, 0.7245], ["N", 0.6238, 0.4145, 0.8525], ["Si", 0.4846, 0.9979, 0.8938], ["O", 0.1912, 0.3629, 0.8599], ["N", 0.8412, 0.6948, 0.657], ["O", 0.841, 0.67, 0.9619], ["Si", 0.3337, 0.0061, 0.7344], ["Al", 0.0034, 0.6525, 0.6715], ["N", 0.9311, 0.9759, 0.7015], ["N", 0.1529, 0.3347, 0.6503], ["O", 0.0256, 0.8382, 0.9201], ["Al", 0.9927, 0.3282, 0.6651], ["O", 0.1407, 0.1484, 0.9147], ["O", 0.8293, 0.0051, 0.9184], ["Si", 0.5795, 0.938, 0.7263], ["Al", 0.1356, 0.8689, 0.7893], ["Al", 0.1173, 0.6941, 0.8827], ["Al", 0.307, 0.3315, 0.666], ["Al", 0.0212, 0.6947, 0.9449], ["O", 0.3571, 0.6969, 0.6517], ["N", 0.5041, 0.9868, 0.9608], ["N", 0.4928, 0.0176, 0.7438], ["O", 0.5222, 0.4756, 0.7384], ["O", 0.3125, 0.6797, 0.7544], ["N", 0.1483, 0.8101, 0.65], ["Al", 0.2872, 0.0285, 0.8718], ["Al", 0.8438, 0.9835, 0.7784], ["O", 0.3379, 0.1883, 0.6494], ["O", 0.1291, 0.6439, 0.9193], ["N", 0.1855, 0.8525, 0.9617], ["N", 0.7161, 0.7008, 0.9002], ["O", 0.5283, 0.3022, 0.6981], ["Al", 0.331, 0.8187, 0.944], ["Al", 0.5782, 0.5463, 0.8751], ["O", 0.1252, 0.5704, 0.8587], ["O", 0.252, 0.2684, 0.7026], ["O", 0.3137, 0.1992, 0.8643], ["O", 0.5018, 0.793, 0.7047], ["Al", 0.5543, 0.4819, 0.7755], ["N", 0.8585, 0.3074, 0.8613], ["Al", 0.8812, 0.4082, 0.7209], ["O", 0.6477, 0.0722, 0.9096], ["Al", 0.0953, 0.5716, 0.82], ["O", 0.8342, 0.1478, 0.9634], ["O", 0.3127, 0.0048, 0.8038], ["O", 0.9969, 0.5518, 0.746], ["Al", 0.172, 0.6874, 0.7365], ["O", 0.4715, 0.8461, 0.8124], ["O", 0.1408, 0.8566, 0.8682], ["Al", 0.8298, 0.2351, 0.8228], ["Al", 0.4832, 0.1532, 0.9472], ["Al", 0.6843, 0.9963, 0.9441], ["O", 0.3347, 0.9974, 0.6972], ["Si", 0.8693, 0.8759, 0.6684], ["Al", 0.8797, 0.4935, 0.7775], ["O", 0.1631, 0.6934, 0.6976], ["N", 0.6884, 0.854, 0.6541], ["O", 0.0175, 0.0252, 0.9632], ["O", 0.2387, 0.5466, 0.8095], ["Al", 0.6842, 0.6741, 0.9427], ["Al", 0.7601, 0.8902, 0.8873], ["Al", 0.4832, 0.1678, 0.669], ["Si", 0.3032, 0.553, 0.7746], ["N", 0.5237, 0.5242, 0.9609], ["Al", 0.7985, 0.2461, 0.9014], ["O", 0.7516, 0.8493, 0.8086], ["Al", 0.994, 0.1607, 0.936], ["Al", 0.5078, 0.2639, 0.8825], ["N", 0.2869, 0.1327, 0.7458], ["Al", 0.6739, 0.4647, 0.6755], ["O", 0.4508, 0.5601, 0.7886], ["O", 0.9203, 0.6174, 0.878], ["O", 0.2342, 0.2816, 0.8064], ["N", 0.4657, 0.0506, 0.8592]]}, "structure_after_r2scan": {"lattice_angstrom": [[9.228, 5.328, 0.0], [-9.228, 5.328, 0.0], [0.0, 0.0, 44.724]], "sites_fractional": [["Si", 0.9997, 0.5009, 0.6122], ["Si", 0.1603, 0.8301, 0.6134], ["Si", 0.0008, 0.0008, 0.61], ["Si", 0.1632, 0.3348, 0.6127], ["Si", 0.3345, 0.6701, 0.6138], ["Si", 0.332, 0.1694, 0.6116], ["Si", 0.4995, 0.502, 0.6163], ["Si", 0.6711, 0.8363, 0.613], ["Si", 0.4952, 0.0004, 0.6128], ["Si", 0.6646, 0.3324, 0.6133], ["Si", 0.8353, 0.6735, 0.6159], ["Si", 0.832, 0.168, 0.6095], ["C", 0.1678, 0.666, 0.5987], ["C", 0.3296, 0.0002, 0.5991], ["C", 0.1665, 0.1693, 0.5981], ["C", 0.3344, 0.5027, 0.6002], ["C", 0.5018, 0.8353, 0.5995], ["C", 0.4991, 0.3373, 0.5989], ["C", 0.6663, 0.6671, 0.6008], ["C", 0.8331, 0.0014, 0.5975], ["C", 0.6639, 0.1656, 0.5979], ["C", 0.8336, 0.5044, 0.6004], ["C", 0.9976, 0.8327, 0.5979], ["C", 0.9981, 0.3349, 0.5979], ["Si", 0.1671, 0.6661, 0.5566], ["Si", 0.3325, 1.0, 0.5567], ["Si", 0.1671, 0.1672, 0.5561], ["Si", 0.3341, 0.5006, 0.5572], ["Si", 0.5006, 0.8336, 0.5568], ["Si", 0.4998, 0.3349, 0.5568], ["Si", 0.6664, 0.666, 0.5573], ["Si", 0.8325, 0.9995, 0.5557], ["Si", 0.6655, 0.1662, 0.5562], ["Si", 0.8334, 0.5018, 0.5573], ["Si", 0.9992, 0.8321, 0.5563], ["Si", 0.9999, 0.334, 0.5559], ["C", 0.1667, 0.5, 0.5425], ["C", 0.3333, 0.8333, 0.5425], ["C", 0.1667, 1.0, 0.5425], ["C", 0.3333, 0.3333, 0.5425], ["C", 0.5, 0.6667, 0.5425], ["C", 0.5, 0.1667, 0.5425], ["C", 0.6667, 0.5, 0.5425], ["C", 0.8333, 0.8333, 0.5425], ["C", 0.6667, 1.0, 0.5425], ["C", 0.8333, 0.3333, 0.5425], ["C", 0.0, 0.6667, 0.5425], ["C", 0.0, 0.1667, 0.5425], ["Si", 0.1667, 0.5, 0.5001], ["Si", 0.3333, 0.8333, 0.5001], ["Si", 0.1667, 1.0, 0.5001], ["Si", 0.3333, 0.3333, 0.5001], ["Si", 0.5, 0.6667, 0.5001], ["Si", 0.5, 0.1667, 0.5001], ["Si", 0.6667, 0.5, 0.5001], ["Si", 0.8333, 0.8333, 0.5001], ["Si", 0.6667, 1.0, 0.5001], ["Si", 0.8333, 0.3333, 0.5001], ["Si", 0.0, 0.6667, 0.5001], ["Si", 0.0, 0.1667, 0.5001], ["C", 0.1667, 0.6667, 0.486], ["C", 0.3333, 0.0, 0.486], ["C", 0.1667, 0.1667, 0.486], ["C", 0.3333, 0.5, 0.486], ["C", 0.5, 0.8333, 0.486], ["C", 0.5, 0.3333, 0.486], ["C", 0.6667, 0.6667, 0.486], ["C", 0.8333, 0.0, 0.486], ["C", 0.6667, 0.1667, 0.486], ["C", 0.8333, 0.5, 0.486], ["C", 0.0, 0.8333, 0.486], ["C", 0.0, 0.3333, 0.486], ["Si", 0.1667, 0.6667, 0.4438], ["Si", 0.3333, 0.0, 0.4438], ["Si", 0.1667, 0.1667, 0.4438], ["Si", 0.3333, 0.5, 0.4438], ["Si", 0.5, 0.8333, 0.4438], ["Si", 0.5, 0.3333, 0.4438], ["Si", 0.6667, 0.6667, 0.4438], ["Si", 0.8333, 0.0, 0.4438], ["Si", 0.6667, 0.1667, 0.4438], ["Si", 0.8333, 0.5, 0.4438], ["Si", 0.0, 0.8333, 0.4438], ["Si", 0.0, 0.3333, 0.4438], ["C", 1.0, 0.5, 0.4299], ["C", 0.1667, 0.8333, 0.4299], ["C", 0.0, 0.0, 0.4299], ["C", 0.1667, 0.3333, 0.4299], ["C", 0.3333, 0.6667, 0.4299], ["C", 0.3333, 0.1667, 0.4299], ["C", 0.5, 0.5, 0.4299], ["C", 0.6667, 0.8333, 0.4299], ["C", 0.5, 1.0, 0.4299], ["C", 0.6667, 0.3333, 0.4299], ["C", 0.8333, 0.6667, 0.4299], ["C", 0.8333, 0.1667, 0.4299], ["Si", 1.0, 0.5, 0.3875], ["Si", 0.1667, 0.8333, 0.3875], ["Si", 0.0, 0.0, 0.3875], ["Si", 0.1667, 0.3333, 0.3875], ["Si", 0.3333, 0.6667, 0.3875], ["Si", 0.3333, 0.1667, 0.3875], ["Si", 0.5, 0.5, 0.3875], ["Si", 0.6667, 0.8333, 0.3875], ["Si", 0.5, 1.0, 0.3875], ["Si", 0.6667, 0.3333, 0.3875], ["Si", 0.8333, 0.6667, 0.3875], ["Si", 0.8333, 0.1667, 0.3875], ["C", 0.1667, 0.6667, 0.3734], ["C", 0.3333, 0.0, 0.3734], ["C", 0.1667, 0.1667, 0.3734], ["C", 0.3333, 0.5, 0.3734], ["C", 0.5, 0.8333, 0.3734], ["C", 0.5, 0.3333, 0.3734], ["C", 0.6667, 0.6667, 0.3734], ["C", 0.8333, 0.0, 0.3734], ["C", 0.6667, 0.1667, 0.3734], ["C", 0.8333, 0.5, 0.3734], ["C", 0.0, 0.8333, 0.3734], ["C", 0.0, 0.3333, 0.3734], ["H", 0.1667, 0.6667, 0.3495], ["H", 0.3333, 0.0, 0.3495], ["H", 0.1667, 0.1667, 0.3495], ["H", 0.3333, 0.5, 0.3495], ["H", 0.5, 0.8333, 0.3495], ["H", 0.5, 0.3333, 0.3495], ["H", 0.6667, 0.6667, 0.3495], ["H", 0.8333, 0.0, 0.3495], ["H", 0.6667, 0.1667, 0.3495], ["H", 0.8333, 0.5, 0.3495], ["H", 0.0, 0.8333, 0.3495], ["H", 0.0, 0.3333, 0.3495], ["Si", 0.9992, 0.5009, 0.0006], ["Si", 0.1741, 0.8383, 0.0002], ["Si", 0.0022, 0.0017, 0.0002], ["Si", 0.1617, 0.3303, 0.0009], ["Si", 0.3285, 0.6596, 0.9998], ["Si", 0.3339, 0.1728, 0.9992], ["Si", 0.5061, 0.5025, 0.9986], ["Si", 0.667, 0.829, 0.0004], ["Si", 0.5016, 0.9949, 0.9998], ["Si", 0.6615, 0.3256, 0.9989], ["Si", 0.8358, 0.6651, 0.0002], ["Si", 0.8331, 0.1637, 0.0004], ["C", 0.1671, 0.667, 0.0146], ["C", 0.3382, 0.0048, 0.0138], ["C", 0.1661, 0.1669, 0.0146], ["C", 0.3331, 0.4966, 0.0131], ["C", 0.4986, 0.8269, 0.0135], ["C", 0.501, 0.3348, 0.0141], ["C", 0.6708, 0.6671, 0.014], ["C", 0.8334, 0.9973, 0.014], ["C", 0.6673, 0.1628, 0.0141], ["C", 0.8303, 0.4963, 0.0132], ["C", 0.0025, 0.8337, 0.0133], ["C", 0.9972, 0.3329, 0.0141], ["Si", 0.1669, 0.6669, 0.0564], ["Si", 0.3346, 0.0015, 0.056], ["Si", 0.167, 0.1669, 0.0564], ["Si", 0.3333, 0.4992, 0.0558], ["Si", 0.4995, 0.832, 0.0561], ["Si", 0.4999, 0.3334, 0.0559], ["Si", 0.6674, 0.6666, 0.0563], ["Si", 0.8332, 0.9993, 0.0563], ["Si", 0.6665, 0.1659, 0.0561], ["Si", 0.8322, 0.499, 0.0559], ["Si", 0.0004, 0.8334, 0.056], ["Si", 0.9991, 0.3332, 0.0564], ["C", 0.1667, 0.5, 0.0703], ["C", 0.3333, 0.8333, 0.0703], ["C", 0.1667, 1.0, 0.0703], ["C", 0.3333, 0.3333, 0.0703], ["C", 0.5, 0.6667, 0.0703], ["C", 0.5, 0.1667, 0.0703], ["C", 0.6667, 0.5, 0.0703], ["C", 0.8333, 0.8333, 0.0703], ["C", 0.6667, 1.0, 0.0703], ["C", 0.8333, 0.3333, 0.0703], ["C", 0.0, 0.6667, 0.0703], ["C", 0.0, 0.1667, 0.0703], ["Si", 0.1667, 0.5, 0.1126], ["Si", 0.3333, 0.8333, 0.1126], ["Si", 0.1667, 1.0, 0.1126], ["Si", 0.3333, 0.3333, 0.1126], ["Si", 0.5, 0.6667, 0.1126], ["Si", 0.5, 0.1667, 0.1126], ["Si", 0.6667, 0.5, 0.1126], ["Si", 0.8333, 0.8333, 0.1126], ["Si", 0.6667, 1.0, 0.1126], ["Si", 0.8333, 0.3333, 0.1126], ["Si", 0.0, 0.6667, 0.1126], ["Si", 0.0, 0.1667, 0.1126], ["C", 0.1667, 0.6667, 0.1267], ["C", 0.3333, 0.0, 0.1267], ["C", 0.1667, 0.1667, 0.1267], ["C", 0.3333, 0.5, 0.1267], ["C", 0.5, 0.8333, 0.1267], ["C", 0.5, 0.3333, 0.1267], ["C", 0.6667, 0.6667, 0.1267], ["C", 0.8333, 0.0, 0.1267], ["C", 0.6667, 0.1667, 0.1267], ["C", 0.8333, 0.5, 0.1267], ["C", 0.0, 0.8333, 0.1267], ["C", 0.0, 0.3333, 0.1267], ["Si", 0.1667, 0.6667, 0.1689], ["Si", 0.3333, 0.0, 0.1689], ["Si", 0.1667, 0.1667, 0.1689], ["Si", 0.3333, 0.5, 0.1689], ["Si", 0.5, 0.8333, 0.1689], ["Si", 0.5, 0.3333, 0.1689], ["Si", 0.6667, 0.6667, 0.1689], ["Si", 0.8333, 0.0, 0.1689], ["Si", 0.6667, 0.1667, 0.1689], ["Si", 0.8333, 0.5, 0.1689], ["Si", 0.0, 0.8333, 0.1689], ["Si", 0.0, 0.3333, 0.1689], ["C", 1.0, 0.5, 0.1828], ["C", 0.1667, 0.8333, 0.1828], ["C", 0.0, 0.0, 0.1828], ["C", 0.1667, 0.3333, 0.1828], ["C", 0.3333, 0.6667, 0.1828], ["C", 0.3333, 0.1667, 0.1828], ["C", 0.5, 0.5, 0.1828], ["C", 0.6667, 0.8333, 0.1828], ["C", 0.5, 1.0, 0.1828], ["C", 0.6667, 0.3333, 0.1828], ["C", 0.8333, 0.6667, 0.1828], ["C", 0.8333, 0.1667, 0.1828], ["Si", 1.0, 0.5, 0.2252], ["Si", 0.1667, 0.8333, 0.2252], ["Si", 0.0, 0.0, 0.2252], ["Si", 0.1667, 0.3333, 0.2252], ["Si", 0.3333, 0.6667, 0.2252], ["Si", 0.3333, 0.1667, 0.2252], ["Si", 0.5, 0.5, 0.2252], ["Si", 0.6667, 0.8333, 0.2252], ["Si", 0.5, 1.0, 0.2252], ["Si", 0.6667, 0.3333, 0.2252], ["Si", 0.8333, 0.6667, 0.2252], ["Si", 0.8333, 0.1667, 0.2252], ["C", 0.1667, 0.6667, 0.2393], ["C", 0.3333, 0.0, 0.2393], ["C", 0.1667, 0.1667, 0.2393], ["C", 0.3333, 0.5, 0.2393], ["C", 0.5, 0.8333, 0.2393], ["C", 0.5, 0.3333, 0.2393], ["C", 0.6667, 0.6667, 0.2393], ["C", 0.8333, 0.0, 0.2393], ["C", 0.6667, 0.1667, 0.2393], ["C", 0.8333, 0.5, 0.2393], ["C", 0.0, 0.8333, 0.2393], ["C", 0.0, 0.3333, 0.2393], ["H", 0.1667, 0.6667, 0.2632], ["H", 0.3333, 0.0, 0.2632], ["H", 0.1667, 0.1667, 0.2632], ["H", 0.3333, 0.5, 0.2632], ["H", 0.5, 0.8333, 0.2632], ["H", 0.5, 0.3333, 0.2632], ["H", 0.6667, 0.6667, 0.2632], ["H", 0.8333, 0.0, 0.2632], ["H", 0.6667, 0.1667, 0.2632], ["H", 0.8333, 0.5, 0.2632], ["H", 0.0, 0.8333, 0.2632], ["H", 0.0, 0.3333, 0.2632], ["O", 0.8411, 0.5055, 0.6955], ["Al", 0.6146, 0.3248, 0.8148], ["O", 0.0529, 0.6722, 0.7997], ["N", 0.6432, 0.1653, 0.8064], ["Al", 0.9306, 0.775, 0.8861], ["N", 0.9166, 0.123, 0.8079], ["O", 0.0029, 0.1206, 0.7491], ["O", 0.7219, 0.4866, 0.7894], ["O", 0.9883, 0.9897, 0.646], ["O", 0.19, 0.8427, 0.7497], ["O", 0.3923, 0.8241, 0.9065], ["Al", 0.7892, 0.426, 0.8698], ["O", 0.0069, 0.5163, 0.9638], ["Al", 0.9325, 0.9616, 0.8259], ["Al", 0.473, 0.9913, 0.82], ["O", 0.4603, 0.3822, 0.9009], ["Al", 0.3175, 0.4374, 0.8286], ["Al", 0.2996, 0.8323, 0.6719], ["N", 0.9896, 0.3118, 0.9139], ["O", 0.4863, 0.579, 0.8465], ["O", 0.9389, 0.2864, 0.7036], ["Al", 0.653, 0.1264, 0.7661], ["Al", 0.6688, 0.0163, 0.6627], ["Al", 0.112, 0.0905, 0.7215], ["O", 0.692, 0.3208, 0.9015], ["O", 0.6447, 0.8817, 0.862], ["Al", 0.506, 0.6892, 0.6708], ["N", 0.4016, 0.0813, 0.9096], ["Al", 0.8627, 0.0864, 0.7197], ["O", 0.7683, 0.3049, 0.7517], ["O", 0.2747, 0.433, 0.9178], ["O", 0.9948, 0.4859, 0.65], ["O", 0.1786, 0.3864, 0.761], ["N", 0.3325, 0.1818, 0.9601], ["Al", 0.3783, 0.3758, 0.9407], ["Al", 0.1584, 0.0075, 0.9406], ["N", 0.4918, 0.9984, 0.6522], ["O", 0.9169, 0.9079, 0.8639], ["N", 0.4911, 0.5048, 0.6579], ["Al", 0.08, 0.2309, 0.7835], ["O", 0.6913, 0.0471, 0.7006], ["Al", 0.2781, 0.1376, 0.7916], ["O", 0.6719, 0.8256, 0.9622], ["N", 0.6491, 0.3165, 0.6501], ["N", 0.0522, 0.9688, 0.7947], ["O", 0.933, 0.4016, 0.8057], ["Al", 0.0508, 0.376, 0.8746], ["O", 0.8322, 0.1675, 0.6475], ["O", 0.6396, 0.2943, 0.9632], ["O", 0.4651, 0.2891, 0.7927], ["Al", 0.1383, 0.4695, 0.938], ["O", 0.3076, 0.6512, 0.9626], ["O", 0.1407, 0.325, 0.9641], ["Al", 0.5815, 0.7773, 0.8296], ["Al", 0.2545, 0.2855, 0.8897], ["N", 0.72, 0.9907, 0.7517], ["Al", 0.4049, 0.2943, 0.7245], ["N", 0.6231, 0.4024, 0.8525], ["Si", 0.4838, 0.9877, 0.8937], ["O", 0.1923, 0.3528, 0.86], ["N", 0.8395, 0.6901, 0.6569], ["O", 0.8424, 0.6669, 0.9621], ["Si", 0.3299, 0.9935, 0.7345], ["Al", 0.0008, 0.6463, 0.6714], ["N", 0.9274, 0.9653, 0.7016], ["N", 0.1528, 0.331, 0.6505], ["O", 0.0253, 0.8304, 0.9199], ["Al", 0.9917, 0.3227, 0.6651], ["O", 0.1405, 0.1399, 0.9149], ["O", 0.8307, 0.9973, 0.9185], ["Si", 0.5762, 0.926, 0.7265], ["Al", 0.1342, 0.8548, 0.7895], ["Al", 0.1171, 0.6824, 0.8825], ["Al", 0.3052, 0.3254, 0.6664], ["Al", 0.0208, 0.6869, 0.9448], ["O", 0.3573, 0.6938, 0.6516], ["N", 0.5042, 0.9822, 0.9608], ["N", 0.4883, 0.0039, 0.744], ["O", 0.5174, 0.4623, 0.7386], ["O", 0.3081, 0.6644, 0.7543], ["N", 0.1453, 0.8042, 0.6501], ["Al", 0.2864, 0.0175, 0.8715], ["Al", 0.8387, 0.9707, 0.7785], ["O", 0.3368, 0.1837, 0.6493], ["O", 0.1282, 0.6337, 0.9192], ["N", 0.185, 0.8468, 0.9616], ["N", 0.7174, 0.6916, 0.9002], ["O", 0.5253, 0.2936, 0.6979], ["Al", 0.331, 0.8128, 0.9442], ["Al", 0.5798, 0.5365, 0.8752], ["O", 0.1243, 0.5588, 0.8584], ["O", 0.2477, 0.2562, 0.7027], ["O", 0.3135, 0.1886, 0.8644], ["O", 0.5009, 0.7799, 0.7053], ["Al", 0.5511, 0.4667, 0.7756], ["N", 0.8589, 0.2957, 0.8611], ["Al", 0.8756, 0.3973, 0.7204], ["O", 0.6475, 0.06, 0.9091], ["Al", 0.0918, 0.5563, 0.8197], ["O", 0.8323, 0.1419, 0.9633], ["O", 0.3118, 0.9907, 0.8038], ["O", 0.9927, 0.5386, 0.7457], ["Al", 0.1685, 0.674, 0.7363], ["O", 0.4735, 0.8333, 0.8122], ["O", 0.1401, 0.8448, 0.8681], ["Al", 0.8276, 0.2207, 0.8228], ["Al", 0.4837, 0.1475, 0.9472], ["Al", 0.6845, 0.9896, 0.9442], ["O", 0.3322, 0.9864, 0.6974], ["Si", 0.8669, 0.8696, 0.6682], ["Al", 0.8765, 0.4781, 0.7772], ["O", 0.1606, 0.6846, 0.6975], ["N", 0.6869, 0.8491, 0.654], ["O", 0.0167, 0.0187, 0.9633], ["O", 0.2354, 0.5311, 0.8093], ["Al", 0.6855, 0.6684, 0.9428], ["Al", 0.7619, 0.881, 0.8874], ["Al", 0.4833, 0.1632, 0.6684], ["Si", 0.3009, 0.5386, 0.7745], ["N", 0.5254, 0.5193, 0.9609], ["Al", 0.7993, 0.2343, 0.9011], ["O", 0.7518, 0.8343, 0.8082], ["Al", 0.9947, 0.1537, 0.9364], ["Al", 0.5082, 0.2533, 0.8826], ["N", 0.2833, 0.1198, 0.7458], ["Al", 0.6703, 0.4589, 0.6753], ["O", 0.4481, 0.5455, 0.7886], ["O", 0.9195, 0.6056, 0.8782], ["O", 0.2312, 0.2676, 0.8067], ["N", 0.4635, 0.037, 0.859]]}, "definitions": "The barrier for holes is the channel's valence edge less the insulator's, and that for electrons is the insulator's conduction edge less the channel's. By our own rule, the glass's valence edge passes over one filled level for every 20 anions, which in oxides usually puts it 0.2 to 0.7 eV under the highest, and with nitrogen can put it further. Its conduction edge passes over up to as many empty levels that are spread over fewer than ten atoms.", "run_times": ["r²SCAN and HSE06 on the channel's crystal (8 atoms): 8 s on 16 vCPUs (Intel Xeon).", "melt, quench and vibrations of the glass with PET-MAD, 6 runs (129 atoms): 1,399 to 3,285 s each on 4 vCPUs (AMD EPYC, Intel Xeon).", "r²SCAN relaxation of the glass in the DFT code, 6 runs (129 atoms): 130 to 382 s each on 16 vCPUs (Intel Xeon).", "levels of the glass in the DFT code, once with HSE06 and twice with dielectric-dependent PBE0, 6 runs (129 atoms): 133 to 316 s each on 16 vCPUs (AMD EPYC, Intel Xeon).", "melt and quench of the insulator on the channel with PET-MAD, 10 runs (298 atoms): 818 to 1,655 s each on 16 vCPUs (AMD EPYC, Intel Xeon).", "r²SCAN relaxation of the stack in the DFT code, 10 runs (394 atoms): 141 to 521 s each on 16 vCPUs (AMD EPYC, Intel Xeon)."]}